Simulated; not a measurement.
{"material": "amorphous Fe₅₆Hf₁₈Si₁₆Ta₁₀", "nominal_atomic_percent": {"Fe": 56.0, "Hf": 18.0, "Si": 16.0, "Ta": 10.0}, "how_its_cells_were_made": "The learned potential PET-OMat-S 1.0 cooled 4 melts of about 100 atoms (starting temperature 2400 to 2500 K) at 27 to 28 K/ps, with its pressure corrected to DFT's, to 45% of their starting temperature, and then to 300 K in a few ps. VASP, in r²SCAN at one k-point, with collinear spin from a ferromagnetic start, then relaxed each glass's atoms and volume at 0 K. So fast a quench leaves more disorder than a real glass has, and the composition may really crystallise or unmix.", "cell": "Number 2 of 4. One cell's values scatter about the glass's.", "atoms_in_the_cell": {"Fe": 56, "Hf": 18, "Si": 16, "Ta": 10}, "structure": {"method": "A learned potential's quench, relaxed in r²SCAN by VASP.", "cubic_cell_side_angstrom": 11.236, "positions_angstrom": {"Fe": [[11.03, 5.62, 8.83], [4.33, 7.21, 2.35], [0.13, 3.35, 1.46], [10.05, 5.69, 1.14], [9.06, 1.5, 8.95], [2.06, 10.26, 4.81], [10.27, 2.01, 3.39], [4.59, 9.57, 0.96], [4.87, 7.67, 8.42], [10.42, 9.76, 1.87], [4.56, 7.58, 10.83], [3.92, 4.87, 2.61], [3.71, 9.98, 9.35], [4.53, 2.79, 2.07], [1.65, 6.15, 7.16], [8.43, 3.07, 4.78], [0.88, 5.53, 11.15], [0.06, 8.22, 8.02], [8.75, 5.4, 5.1], [6.88, 6.97, 9.78], [4.51, 2.93, 7.7], [7.1, 0.98, 10.27], [10.81, 9.42, 10.41], [0.56, 5.26, 5.09], [5.84, 8.91, 3.43], [1.38, 10.23, 8.84], [10.78, 3.1, 5.44], [7.74, 7.62, 4.85], [0.28, 7.81, 0.9], [7.88, 3.2, 10.47], [10.25, 7.13, 10.21], [10.33, 4.58, 3.42], [4.92, 0.47, 0.09], [2.38, 3.48, 0.84], [2.99, 1.1, 9.75], [6.55, 3.81, 6.18], [7.04, 8.33, 7.46], [8.83, 6.59, 8.04], [6.66, 4.8, 8.81], [0.92, 7.9, 5.29], [10.18, 10.62, 8.32], [3.18, 1.1, 4.27], [8.79, 8.63, 9.05], [4.5, 10.27, 5.12], [6.54, 3.26, 3.36], [3.41, 5.49, 0.37], [3.31, 10.16, 2.73], [0.55, 10.36, 6.62], [2.34, 3.33, 6.29], [3.04, 1.15, 1.4], [7.72, 10.78, 7.84], [5.3, 7.88, 5.86], [5.29, 10.03, 7.37], [1.35, 8.74, 2.89], [8.0, 1.23, 3.18], [6.93, 9.98, 5.5]], "Hf": [[6.23, 9.54, 9.89], [2.29, 4.02, 9.22], [3.17, 0.62, 7.0], [0.93, 0.45, 2.68], [4.9, 2.98, 10.46], [2.07, 7.42, 9.63], [1.87, 10.25, 0.21], [5.9, 5.83, 4.15], [6.32, 1.23, 5.99], [6.29, 5.27, 0.82], [8.99, 3.88, 7.51], [5.43, 0.51, 3.08], [9.49, 0.72, 5.87], [1.37, 5.88, 2.44], [9.82, 1.01, 0.6], [0.44, 1.54, 8.17], [7.26, 10.54, 1.2], [2.87, 8.68, 6.93]], "Si": [[3.44, 8.32, 4.25], [1.04, 1.27, 5.4], [1.11, 1.73, 11.03], [6.68, 2.07, 1.12], [2.65, 7.81, 0.97], [10.99, 9.86, 4.4], [0.42, 4.1, 7.3], [8.71, 10.61, 10.14], [6.95, 6.08, 6.69], [6.29, 7.96, 1.14], [8.24, 5.95, 2.73], [6.84, 2.49, 8.41], [10.49, 6.5, 6.46], [4.63, 5.6, 9.67], [8.64, 5.38, 10.18], [5.23, 0.69, 8.82]], "Ta": [[10.49, 3.5, 10.25], [2.96, 5.84, 4.85], [1.77, 3.23, 3.56], [9.4, 8.94, 6.32], [8.77, 3.49, 1.79], [4.42, 5.37, 7.06], [4.42, 3.28, 4.85], [8.82, 7.99, 0.91], [8.56, 9.96, 3.61], [10.21, 7.41, 3.61]]}}, "density": {"method": "The volume that VASP's r²SCAN gave after the learned potential's quench.", "known_error": "Against 31 measured amorphous metals it was 3% high on average, and its root-mean-square error in a change was 9%.", "g_per_cm3": 10.1}}